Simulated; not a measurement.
{"formula": "Ta4Mo3Fe", "space_group": "Pmmm", "property": "magnetic ground state among collinear orders", "method": {"name": "r²SCAN", "program": "dft", "known_error": "On metals of V to Ni other than oxides and halides in our tests, it told rightly whether a magnet has a net moment or is an antiferromagnet in 82 of 96, made strong magnets' net moments 14% too large on average, and gave moments to 13 of 22 that have no magnetic order. Its competing phases and elements may have used any of our builds. Put on one zero, their energies agreed within 0.13 meV per atom in nine of ten, but about one magnetic run in fifty ended in another state."}, "notes": ["The moments are spins alone, and a site's is that within a sphere whose radius is about 0.4 of its atom's shortest bond.", "A label such as Ta2 counts that element's sites, in the structure's order.", "The values with spin–orbit coupling rest on a further run, with no atom moved and the spins started along c. All the others leave it out.", "r²SCAN puts the magnetic metals Cr, Fe and Co too low in energy beside many of their compounds, so one that has been made can seem unstable, most of all where that element is among its competing phases.", "Plain r²SCAN's moments in the antiferromagnetic metals that we tested were about right where the measured ones are large, but 1 to 2 μB too high where those are about 2 μB or less. Plain r²SCAN also gives moments, small or large, to many metals that have no magnetic order."], "caution": "Some of these results are doubtful; see the notes after them.", "structure": {"cell": {"a": 3.198, "b": 4.499, "c": 8.962}, "sites": [["Ta", "1a", 0, 0, 0], ["Ta", "1c", 0, 0, 0.5], ["Ta", "2r", 0, 0.5, 0.2568], ["Mo", "1f", 0.5, 0.5, 0], ["Mo", "2s", 0.5, 0, 0.2557], ["Fe", "1h", 0.5, 0.5, 0.5]], "relaxed_in": "r²SCAN", "starting_structure": "a calculated one from the Alexandria database"}, "values": {"magnetic_order": "antiferromagnetic", "kind_of_order_is_decided_in_this_method": true, "net_moment_μB_per_formula_unit": 0.0, "site_moments_μB": {"Ta2": [0.23, -0.23], "Ta3": [0.14, -0.14], "Mo2": [0.06, -0.06], "Fe": [1.63, -1.63]}, "with_spin_orbit": {"sizes_of_spin_moments_μB": {"Ta": {"from": 0.0, "to": 0.22}, "Fe": 1.62}}, "without_it_on_the_same_k_points": {"sizes_of_spin_moments_μB": {"Ta": {"from": 0.0, "to": 0.22}, "Fe": 1.6}}, "list_of_orders": [{"order": "the ground state's order (spins opposed in none of the Fe–Fe pairs at 3.20 Å, none at 4.50 Å and all at 8.96 Å)", "energy_meV_per_magnetic_atom": -25}, {"order": "spins opposed in none of the Fe–Fe pairs at 3.20 Å, all at 4.50 Å and all at 8.96 Å", "energy_meV_per_magnetic_atom": -8.5}, {"order": "parallel spins", "energy_meV_per_magnetic_atom": 0}, {"order": "spins opposed in none of the Fe–Fe pairs at 3.20 Å, all at 4.50 Å and none at 8.96 Å", "energy_meV_per_magnetic_atom": 2.5}, {"order": "spins opposed in all of the Fe–Fe pairs at 3.20 Å, all at 4.50 Å and all at 8.96 Å", "energy_meV_per_magnetic_atom": 49}]}, "ground_state": {"method": "r²SCAN", "program": "dft", "energy_above_hull_meV_per_atom": 29}, "notes_on_the_results": {"notes": ["By their coarse meshes of k-points, the list's energies can be several meV off.", "Spins are parallel out to 7.82 Å, and opposed in all of the Fe–Fe pairs at 8.96 Å and in none at 9.00 Å. The spins form alternating (001) layers, 9.0 Å apart.", "This is the lowest state found from 15 collinear starts. The list's distances and energies, per Fe, are from rougher runs with fewer k-points, on the structure relaxed from parallel spins. With the two compared states relaxed and with the full k-points, this state lies 21 meV per Fe below parallel spins. The list leaves out further states, from +36 up."]}}